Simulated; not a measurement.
{"material": "amorphous Si₀.₆Ge₀.₄O₂ on GaN", "family": "amorphous insulators on GaN and silicon carbide", "design": {"channel": "GaN", "host": "Si", "guest": "Ge", "share": 0.4, "nitrogen": 0}, "what": "one periodic stack of amorphous Si₀.₆Ge₀.₄O₂ and GaN(0001), with two interfaces", "formula": "Ga120Ge16H18N120O89Si24", "method": "Quenched from the melt with the learned potential PET-MAD, and partly relaxed in r²SCAN with the channel's inner planes held. The barriers use this stack's line-up, HSE06 edges for the channel, and dielectric-dependent PBE0 edges for the vibrating glass. The channel is two mirrored halves, whose backs are capped with hydrogen and face each other across a gap.", "check_against_measurements": {"summary": "Barriers for holes were compared with 18 photoemission values from three groups, mostly of simple oxides on GaN. A change of insulator within one group's values was 0.63 eV off, against 1.03 eV for predicting no change, but among the metal oxides alone it was hardly better than predicting no change. Barriers for electrons failed the same check (1.6 eV off, no better than no change), and oxynitrides, the interface's own dipole and the other properties are unchecked.", "properties": {"barrier for holes": {"bar": "missed, with an error in a change of 0.63 eV, where 0.5 was allowed and predicting no change gives 1.03", "least_change_taken_as_resolved": "0.65 eV"}}, "failed": {"barrier for electrons": "an error in a change of 1.63 eV, against a bar of 0.50 and 1.60 for predicting no change"}}, "known_limit": "Against 12 measured cases on GaN and SiC, ten of this method's conduction edges were within about 0.8 eV, as often high as low. MgO's was about 3 eV too low, and that of an oxide of Al and Ti 1.5 eV too high. So a change in the barrier for electrons between insulators was no better than predicting none.", "caveats": ["By our own rule, a cell is partly crystallised if its cations' strongest Bragg peak is over half a perfect crystal's. Glassy ones have 0.15 to 0.4 of it, and some lie between.", "The hybrid's gaps of these glasses can miss those of real films by about 2 eV either way. Silica's is 9.9 eV against a measured 8.9 (Afanas'ev and Stesmans, 2000), and MgO's barriers on GaN are 2.3 eV for holes and 0.1 for electrons, against a measured 1.2 and 2.8 (Supardan and colleagues, 2019)."], "against_photoemission": "This very pair wasn't compared. In the check's SiO₂ on GaN, the barrier for holes is within 0.1 eV of the median of 2 series of measurements (whose values span 1.2 eV). This design may miss by another amount.", "quench_ps": 13.8, "partly_crystallised": false, "strongest_bragg_peak_of_the_cations": 0.198, "barriers_ev": {"electrons": 2.629, "holes": 2.759}, "r2scan_gap_at_one_k_point_ev": 2.264, "largest_force_left_ev_angstrom": 0.079, "structure_from_learned_potential": {"lattice_angstrom": [[9.567, 5.524, 0.0], [-9.567, 5.524, 0.0], [0.0, 0.0, 47.07]], "sites_fractional": [["Ga", 0.9999, 0.4999, 0.5958], ["Ga", 0.1644, 0.8351, 0.5954], ["Ga", 0.9931, 0.9923, 0.5947], ["Ga", 0.166, 0.3367, 0.5989], ["Ga", 0.3339, 0.6707, 0.5967], ["Ga", 0.3369, 0.1662, 0.598], ["Ga", 0.5039, 0.513, 0.5939], ["Ga", 0.6564, 0.8187, 0.5941], ["Ga", 0.5052, 0.0067, 0.5955], ["Ga", 0.6667, 0.3385, 0.5965], ["Ga", 0.8342, 0.6627, 0.5925], ["Ga", 0.8335, 0.1616, 0.5979], ["N", 0.1679, 0.6691, 0.5826], ["N", 0.3352, 0.0005, 0.5827], ["N", 0.1649, 0.1655, 0.5859], ["N", 0.332, 0.5026, 0.5829], ["N", 0.4977, 0.8353, 0.5823], ["N", 0.497, 0.3388, 0.5829], ["N", 0.671, 0.6644, 0.5792], ["N", 0.8248, 0.9916, 0.5828], ["N", 0.6729, 0.1734, 0.5828], ["N", 0.8346, 0.4961, 0.5814], ["N", 0.9994, 0.8338, 0.58], ["N", 0.9987, 0.3296, 0.5833], ["Ga", 0.1669, 0.6671, 0.5412], ["Ga", 0.3336, 1.0, 0.5412], ["Ga", 0.1672, 0.1673, 0.5422], ["Ga", 0.3326, 0.5002, 0.5411], ["Ga", 0.499, 0.8335, 0.5408], ["Ga", 0.4997, 0.3339, 0.5413], ["Ga", 0.6672, 0.6663, 0.539], ["Ga", 0.832, 0.9992, 0.541], ["Ga", 0.6684, 0.1682, 0.5413], ["Ga", 0.8335, 0.4986, 0.5405], ["Ga", 0.0002, 0.8336, 0.5398], ["Ga", 0.9997, 0.3326, 0.5417], ["N", 0.0, 0.5, 0.5273], ["N", 0.1667, 0.8333, 0.5273], ["N", 0.0, 0.0, 0.5273], ["N", 0.1667, 0.3333, 0.5273], ["N", 0.3333, 0.6667, 0.5273], ["N", 0.3333, 0.1667, 0.5273], ["N", 0.5, 0.5, 0.5273], ["N", 0.6667, 0.8333, 0.5273], ["N", 0.5, 0.0, 0.5273], ["N", 0.6667, 0.3333, 0.5273], ["N", 0.8333, 0.6667, 0.5273], ["N", 0.8333, 0.1667, 0.5273], ["Ga", 0.0, 0.5, 0.4857], ["Ga", 0.1667, 0.8333, 0.4857], ["Ga", 0.0, 0.0, 0.4857], ["Ga", 0.1667, 0.3333, 0.4857], ["Ga", 0.3333, 0.6667, 0.4857], ["Ga", 0.3333, 0.1667, 0.4857], ["Ga", 0.5, 0.5, 0.4857], ["Ga", 0.6667, 0.8333, 0.4857], ["Ga", 0.5, 0.0, 0.4857], ["Ga", 0.6667, 0.3333, 0.4857], ["Ga", 0.8333, 0.6667, 0.4857], ["Ga", 0.8333, 0.1667, 0.4857], ["N", 0.1667, 0.6667, 0.4721], ["N", 0.3333, 1.0, 0.4721], ["N", 0.1667, 0.1667, 0.4721], ["N", 0.3333, 0.5, 0.4721], ["N", 0.5, 0.8333, 0.4721], ["N", 0.5, 0.3333, 0.4721], ["N", 0.6667, 0.6667, 0.4721], ["N", 0.8333, 1.0, 0.4721], ["N", 0.6667, 0.1667, 0.4721], ["N", 0.8333, 0.5, 0.4721], ["N", 0.0, 0.8333, 0.4721], ["N", 1.0, 0.3333, 0.4721], ["Ga", 0.1667, 0.6667, 0.4306], ["Ga", 0.3333, 1.0, 0.4306], ["Ga", 0.1667, 0.1667, 0.4306], ["Ga", 0.3333, 0.5, 0.4306], ["Ga", 0.5, 0.8333, 0.4306], ["Ga", 0.5, 0.3333, 0.4306], ["Ga", 0.6667, 0.6667, 0.4306], ["Ga", 0.8333, 1.0, 0.4306], ["Ga", 0.6667, 0.1667, 0.4306], ["Ga", 0.8333, 0.5, 0.4306], ["Ga", 0.0, 0.8333, 0.4306], ["Ga", 1.0, 0.3333, 0.4306], ["N", 0.0, 0.5, 0.417], ["N", 0.1667, 0.8333, 0.417], ["N", 0.0, 0.0, 0.417], ["N", 0.1667, 0.3333, 0.417], ["N", 0.3333, 0.6667, 0.417], ["N", 0.3333, 0.1667, 0.417], ["N", 0.5, 0.5, 0.417], ["N", 0.6667, 0.8333, 0.417], ["N", 0.5, 0.0, 0.417], ["N", 0.6667, 0.3333, 0.417], ["N", 0.8333, 0.6667, 0.417], ["N", 0.8333, 0.1667, 0.417], ["Ga", 0.0, 0.5, 0.3754], ["Ga", 0.1667, 0.8333, 0.3754], ["Ga", 0.0, 0.0, 0.3754], ["Ga", 0.1667, 0.3333, 0.3754], ["Ga", 0.3333, 0.6667, 0.3754], ["Ga", 0.3333, 0.1667, 0.3754], ["Ga", 0.5, 0.5, 0.3754], ["Ga", 0.6667, 0.8333, 0.3754], ["Ga", 0.5, 0.0, 0.3754], ["Ga", 0.6667, 0.3333, 0.3754], ["Ga", 0.8333, 0.6667, 0.3754], ["Ga", 0.8333, 0.1667, 0.3754], ["N", 0.1667, 0.6667, 0.3618], ["N", 0.3333, 1.0, 0.3618], ["N", 0.1667, 0.1667, 0.3618], ["N", 0.3333, 0.5, 0.3618], ["N", 0.5, 0.8333, 0.3618], ["N", 0.5, 0.3333, 0.3618], ["N", 0.6667, 0.6667, 0.3618], ["N", 0.8333, 1.0, 0.3618], ["N", 0.6667, 0.1667, 0.3618], ["N", 0.8333, 0.5, 0.3618], ["N", 0.0, 0.8333, 0.3618], ["N", 1.0, 0.3333, 0.3618], ["H", 0.3333, 1.0, 0.3401], ["H", 0.1667, 0.1667, 0.3401], ["H", 0.3333, 0.5, 0.3401], ["H", 0.5, 0.8333, 0.3401], ["H", 0.6667, 0.6667, 0.3401], ["H", 0.6667, 0.1667, 0.3401], ["H", 0.8333, 0.5, 0.3401], ["H", 0.0, 0.8333, 0.3401], ["H", 1.0, 0.3333, 0.3401], ["Ga", 0.0063, 0.507, 0.9996], ["Ga", 0.1757, 0.8388, 0.9987], ["Ga", 0.0096, 0.0013, 0.0025], ["Ga", 0.1707, 0.3394, 0.9986], ["Ga", 0.3377, 0.6681, 0.0035], ["Ga", 0.329, 0.1639, 0.0002], ["Ga", 0.5027, 0.5054, 0.9999], ["Ga", 0.6696, 0.8414, 0.9987], ["Ga", 0.5011, 0.0048, 0.002], ["Ga", 0.6767, 0.3476, 0.0002], ["Ga", 0.8461, 0.6889, 0.9982], ["Ga", 0.8414, 0.1731, 0.9979], ["N", 0.1709, 0.6703, 0.0141], ["N", 0.3355, 0.0035, 0.015], ["N", 0.1671, 0.1735, 0.0144], ["N", 0.3368, 0.4995, 0.0146], ["N", 0.5081, 0.8402, 0.0151], ["N", 0.5018, 0.3342, 0.0125], ["N", 0.6726, 0.6761, 0.012], ["N", 0.8396, 0.0033, 0.012], ["N", 0.6737, 0.1764, 0.0116], ["N", 0.8404, 0.5153, 0.013], ["N", 0.0119, 0.8406, 0.0154], ["N", 0.0033, 0.3375, 0.013], ["Ga", 0.1666, 0.6673, 0.0552], ["Ga", 0.3325, 0.9997, 0.0555], ["Ga", 0.167, 0.1682, 0.0555], ["Ga", 0.3333, 0.4988, 0.0555], ["Ga", 0.5016, 0.8342, 0.0558], ["Ga", 0.4999, 0.333, 0.0546], ["Ga", 0.668, 0.6684, 0.0543], ["Ga", 0.8338, 0.0002, 0.0546], ["Ga", 0.6681, 0.1684, 0.0545], ["Ga", 0.8351, 0.5029, 0.0547], ["Ga", 0.0017, 0.8337, 0.0558], ["Ga", 0.0009, 0.3338, 0.0544], ["N", 0.0, 0.5, 0.0688], ["N", 0.1667, 0.8333, 0.0688], ["N", 0.0, 0.0, 0.0688], ["N", 0.1667, 0.3333, 0.0688], ["N", 0.3333, 0.6667, 0.0688], ["N", 0.3333, 0.1667, 0.0688], ["N", 0.5, 0.5, 0.0688], ["N", 0.6667, 0.8333, 0.0688], ["N", 0.5, 0.0, 0.0688], ["N", 0.6667, 0.3333, 0.0688], ["N", 0.8333, 0.6667, 0.0688], ["N", 0.8333, 0.1667, 0.0688], ["Ga", 0.0, 0.5, 0.1104], ["Ga", 0.1667, 0.8333, 0.1104], ["Ga", 0.0, 0.0, 0.1104], ["Ga", 0.1667, 0.3333, 0.1104], ["Ga", 0.3333, 0.6667, 0.1104], ["Ga", 0.3333, 0.1667, 0.1104], ["Ga", 0.5, 0.5, 0.1104], ["Ga", 0.6667, 0.8333, 0.1104], ["Ga", 0.5, 0.0, 0.1104], ["Ga", 0.6667, 0.3333, 0.1104], ["Ga", 0.8333, 0.6667, 0.1104], ["Ga", 0.8333, 0.1667, 0.1104], ["N", 0.1667, 0.6667, 0.124], ["N", 0.3333, 1.0, 0.124], ["N", 0.1667, 0.1667, 0.124], ["N", 0.3333, 0.5, 0.124], ["N", 0.5, 0.8333, 0.124], ["N", 0.5, 0.3333, 0.124], ["N", 0.6667, 0.6667, 0.124], ["N", 0.8333, 1.0, 0.124], ["N", 0.6667, 0.1667, 0.124], ["N", 0.8333, 0.5, 0.124], ["N", 0.0, 0.8333, 0.124], ["N", 1.0, 0.3333, 0.124], ["Ga", 0.1667, 0.6667, 0.1655], ["Ga", 0.3333, 1.0, 0.1655], ["Ga", 0.1667, 0.1667, 0.1655], ["Ga", 0.3333, 0.5, 0.1655], ["Ga", 0.5, 0.8333, 0.1655], ["Ga", 0.5, 0.3333, 0.1655], ["Ga", 0.6667, 0.6667, 0.1655], ["Ga", 0.8333, 1.0, 0.1655], ["Ga", 0.6667, 0.1667, 0.1655], ["Ga", 0.8333, 0.5, 0.1655], ["Ga", 0.0, 0.8333, 0.1655], ["Ga", 1.0, 0.3333, 0.1655], ["N", 0.0, 0.5, 0.1791], ["N", 0.1667, 0.8333, 0.1791], ["N", 0.0, 0.0, 0.1791], ["N", 0.1667, 0.3333, 0.1791], ["N", 0.3333, 0.6667, 0.1791], ["N", 0.3333, 0.1667, 0.1791], ["N", 0.5, 0.5, 0.1791], ["N", 0.6667, 0.8333, 0.1791], ["N", 0.5, 0.0, 0.1791], ["N", 0.6667, 0.3333, 0.1791], ["N", 0.8333, 0.6667, 0.1791], ["N", 0.8333, 0.1667, 0.1791], ["Ga", 0.0, 0.5, 0.2207], ["Ga", 0.1667, 0.8333, 0.2207], ["Ga", 0.0, 0.0, 0.2207], ["Ga", 0.1667, 0.3333, 0.2207], ["Ga", 0.3333, 0.6667, 0.2207], ["Ga", 0.3333, 0.1667, 0.2207], ["Ga", 0.5, 0.5, 0.2207], ["Ga", 0.6667, 0.8333, 0.2207], ["Ga", 0.5, 0.0, 0.2207], ["Ga", 0.6667, 0.3333, 0.2207], ["Ga", 0.8333, 0.6667, 0.2207], ["Ga", 0.8333, 0.1667, 0.2207], ["N", 0.1667, 0.6667, 0.2343], ["N", 0.3333, 1.0, 0.2343], ["N", 0.1667, 0.1667, 0.2343], ["N", 0.3333, 0.5, 0.2343], ["N", 0.5, 0.8333, 0.2343], ["N", 0.5, 0.3333, 0.2343], ["N", 0.6667, 0.6667, 0.2343], ["N", 0.8333, 1.0, 0.2343], ["N", 0.6667, 0.1667, 0.2343], ["N", 0.8333, 0.5, 0.2343], ["N", 0.0, 0.8333, 0.2343], ["N", 1.0, 0.3333, 0.2343], ["H", 0.3333, 1.0, 0.256], ["H", 0.1667, 0.1667, 0.256], ["H", 0.3333, 0.5, 0.256], ["H", 0.5, 0.8333, 0.256], ["H", 0.6667, 0.6667, 0.256], ["H", 0.6667, 0.1667, 0.256], ["H", 0.8333, 0.5, 0.256], ["H", 0.0, 0.8333, 0.256], ["H", 1.0, 0.3333, 0.256], ["O", 0.6488, 0.3601, 0.6343], ["O", 0.3408, 0.0024, 0.9176], ["O", 0.8765, 0.134, 0.6354], ["Si", 0.4403, 0.1343, 0.7405], ["O", 0.8843, 0.9704, 0.8078], ["O", 0.0218, 0.5159, 0.6343], ["O", 0.3856, 0.5679, 0.7598], ["O", 0.1054, 0.9963, 0.7802], ["Si", 0.5819, 0.3751, 0.8839], ["O", 0.9295, 0.2247, 0.783], ["O", 0.8344, 0.3713, 0.9142], ["O", 0.9963, 0.1357, 0.7311], ["Ge", 0.8742, 0.9964, 0.8785], ["O", 0.3229, 0.5169, 0.9171], ["Si", 0.0742, 0.8068, 0.7042], ["O", 0.3696, 0.1417, 0.7702], ["O", 0.4704, 0.8815, 0.6818], ["O", 0.4489, 0.9614, 0.9651], ["O", 0.0795, 0.9473, 0.7172], ["O", 0.6321, 0.0532, 0.9211], ["O", 0.2381, 0.0968, 0.8712], ["O", 0.6477, 0.8807, 0.9572], ["O", 0.3246, 0.6754, 0.6384], ["O", 0.517, 0.4371, 0.7847], ["O", 0.7303, 0.439, 0.9589], ["Si", 0.8541, 0.6113, 0.8218], ["O", 0.7355, 0.1179, 0.6943], ["Si", 0.8571, 0.0016, 0.6534], ["O", 0.9308, 0.6382, 0.9264], ["O", 0.8488, 0.4091, 0.7045], ["O", 0.2249, 0.0779, 0.9673], ["Ge", 0.8002, 0.0586, 0.7946], ["O", 0.8985, 0.7988, 0.9635], ["O", 0.2893, 0.2579, 0.9196], ["O", 0.5663, 0.0309, 0.6322], ["O", 0.4986, 0.9811, 0.8655], ["O", 0.1902, 0.383, 0.6369], ["Si", 0.0616, 0.3163, 0.8731], ["Ge", 0.5019, 0.7326, 0.6562], ["O", 0.9739, 0.3982, 0.867], ["Ge", 0.3101, 0.5647, 0.8416], ["O", 0.1248, 0.8503, 0.6324], ["O", 0.2013, 0.395, 0.8544], ["Ge", 0.4329, 0.615, 0.723], ["O", 0.4195, 0.6604, 0.8695], ["O", 0.9623, 0.9075, 0.8701], ["O", 0.8409, 0.6619, 0.6307], ["Si", 0.8197, 0.3458, 0.8801], ["O", 0.3964, 0.54, 0.8147], ["Ge", 0.4984, 0.048, 0.8998], ["O", 0.3642, 0.6637, 0.9658], ["O", 0.5262, 0.2163, 0.8933], ["Si", 0.9705, 0.7931, 0.6447], ["O", 0.135, 0.5112, 0.6871], ["Ge", 0.3578, 0.2163, 0.8461], ["O", 0.0678, 0.4244, 0.7425], ["O", 0.2284, 0.8472, 0.693], ["Si", 0.1155, 0.9403, 0.8819], ["Si", 0.5797, 0.4177, 0.9449], ["O", 0.4638, 0.6227, 0.6837], ["O", 0.4567, 0.3748, 0.8654], ["Si", 0.3343, 0.6449, 0.8987], ["O", 0.9649, 0.768, 0.6782], ["Si", 0.6583, 0.0392, 0.8534], ["O", 0.932, 0.9262, 0.6346], ["Si", 0.9442, 0.8891, 0.7881], ["O", 0.2165, 0.6484, 0.8315], ["Ge", 0.0264, 0.5058, 0.7151], ["O", 0.9833, 0.4764, 0.9616], ["O", 0.0802, 0.9137, 0.9167], ["Si", 0.5129, 0.2669, 0.6533], ["Ge", 0.0557, 0.2698, 0.7561], ["O", 0.5607, 0.687, 0.6248], ["Ge", 0.6153, 0.416, 0.8118], ["O", 0.4885, 0.2502, 0.9513], ["O", 0.9355, 0.7565, 0.8043], ["O", 0.6824, 0.9057, 0.658], ["O", 0.5145, 0.2464, 0.827], ["O", 0.381, 0.1564, 0.635], ["Si", 0.7487, 0.0297, 0.9373], ["O", 0.7001, 0.9631, 0.7652], ["O", 0.0851, 0.3066, 0.9067], ["Si", 0.0145, 0.7926, 0.9421], ["O", 0.2537, 0.1936, 0.8169], ["Ge", 0.1587, 0.511, 0.6507], ["O", 0.7106, 0.9311, 0.8629], ["O", 0.3838, 0.1977, 0.7171], ["O", 0.1802, 0.339, 0.9604], ["O", 0.3658, 0.431, 0.7172], ["O", 0.4134, 0.9796, 0.7316], ["Si", 0.6936, 0.8138, 0.7584], ["Ge", 0.4593, 0.8242, 0.9506], ["Si", 0.3605, 0.8522, 0.7088], ["O", 0.6873, 0.0687, 0.8196], ["O", 0.6136, 0.2303, 0.7389], ["O", 0.4239, 0.7969, 0.9143], ["O", 0.6968, 0.5768, 0.8323], ["Ge", 0.1251, 0.674, 0.8593], ["O", 0.7312, 0.4173, 0.8689], ["Ge", 0.6099, 0.0366, 0.667], ["O", 0.7411, 0.1833, 0.8715], ["Si", 0.4777, 0.5629, 0.7853], ["O", 0.4619, 0.3541, 0.6728], ["O", 0.614, 0.745, 0.7291], ["Si", 0.2202, 0.3559, 0.9277], ["Si", 0.0524, 0.0741, 0.7065], ["O", 0.854, 0.8428, 0.7587], ["O", 0.9577, 0.6151, 0.8464], ["O", 0.1346, 0.7932, 0.9615], ["O", 0.9751, 0.1576, 0.8618], ["Si", 0.3511, 0.3032, 0.6992], ["O", 0.6094, 0.4677, 0.9122], ["O", 0.7908, 0.4661, 0.8019], ["Si", 0.2373, 0.1529, 0.7835], ["O", 0.0319, 0.6658, 0.7234], ["O", 0.1797, 0.6222, 0.8903], ["Ge", 0.7017, 0.2485, 0.7072], ["O", 0.1704, 0.8442, 0.868], ["O", 0.3366, 0.7092, 0.7223], ["Ge", 0.3218, 0.1332, 0.936], ["O", 0.2057, 0.2678, 0.7683], ["O", 0.8443, 0.0012, 0.9152], ["O", 0.1881, 0.1983, 0.6905], ["O", 0.8386, 0.15, 0.9596], ["O", 0.5292, 0.5084, 0.9618], ["O", 0.6217, 0.7123, 0.7856], ["O", 0.5703, 0.1887, 0.6773], ["Si", 0.8796, 0.4841, 0.9395], ["O", 0.9268, 0.0155, 0.6835]]}, "structure_after_r2scan": {"lattice_angstrom": [[9.567, 5.524, 0.0], [-9.567, 5.524, 0.0], [0.0, 0.0, 47.07]], "sites_fractional": [["Ga", 0.9972, 0.4977, 0.5959], ["Ga", 0.1623, 0.8337, 0.5958], ["Ga", 0.9905, 0.9899, 0.5949], ["Ga", 0.1642, 0.3345, 0.5988], ["Ga", 0.3305, 0.6675, 0.5967], ["Ga", 0.3343, 0.1642, 0.5979], ["Ga", 0.5021, 0.5116, 0.5946], ["Ga", 0.6543, 0.8154, 0.5942], ["Ga", 0.5029, 0.0036, 0.5957], ["Ga", 0.6634, 0.336, 0.5972], ["Ga", 0.8317, 0.6605, 0.5923], ["Ga", 0.8319, 0.1597, 0.5981], ["N", 0.1655, 0.6675, 0.5827], ["N", 0.3332, 0.9985, 0.5828], ["N", 0.1623, 0.1632, 0.5858], ["N", 0.33, 0.5005, 0.5829], ["N", 0.496, 0.8323, 0.5826], ["N", 0.4951, 0.3374, 0.5831], ["N", 0.6688, 0.6626, 0.5791], ["N", 0.8229, 0.9896, 0.5829], ["N", 0.6708, 0.1712, 0.5833], ["N", 0.8315, 0.4933, 0.5816], ["N", 0.9975, 0.8322, 0.5801], ["N", 0.9968, 0.3276, 0.5834], ["Ga", 0.1667, 0.6671, 0.5412], ["Ga", 0.3332, 0.9996, 0.5413], ["Ga", 0.1667, 0.1669, 0.5422], ["Ga", 0.3325, 0.4999, 0.5412], ["Ga", 0.4988, 0.8333, 0.5409], ["Ga", 0.4996, 0.334, 0.5414], ["Ga", 0.667, 0.6661, 0.539], ["Ga", 0.8317, 0.999, 0.5411], ["Ga", 0.6683, 0.1682, 0.5416], ["Ga", 0.833, 0.4981, 0.5406], ["Ga", 0.0001, 0.8335, 0.5398], ["Ga", 0.9994, 0.3323, 0.5418], ["N", 0.0, 0.5, 0.5273], ["N", 0.1667, 0.8333, 0.5273], ["N", 0.0, 0.0, 0.5273], ["N", 0.1667, 0.3333, 0.5273], ["N", 0.3333, 0.6667, 0.5273], ["N", 0.3333, 0.1667, 0.5273], ["N", 0.5, 0.5, 0.5273], ["N", 0.6667, 0.8333, 0.5273], ["N", 0.5, 0.0, 0.5273], ["N", 0.6667, 0.3333, 0.5273], ["N", 0.8333, 0.6667, 0.5273], ["N", 0.8333, 0.1667, 0.5273], ["Ga", 0.0, 0.5, 0.4857], ["Ga", 0.1667, 0.8333, 0.4857], ["Ga", 0.0, 0.0, 0.4857], ["Ga", 0.1667, 0.3333, 0.4857], ["Ga", 0.3333, 0.6667, 0.4857], ["Ga", 0.3333, 0.1667, 0.4857], ["Ga", 0.5, 0.5, 0.4857], ["Ga", 0.6667, 0.8333, 0.4857], ["Ga", 0.5, 0.0, 0.4857], ["Ga", 0.6667, 0.3333, 0.4857], ["Ga", 0.8333, 0.6667, 0.4857], ["Ga", 0.8333, 0.1667, 0.4857], ["N", 0.1667, 0.6667, 0.4721], ["N", 0.3333, 1.0, 0.4721], ["N", 0.1667, 0.1667, 0.4721], ["N", 0.3333, 0.5, 0.4721], ["N", 0.5, 0.8333, 0.4721], ["N", 0.5, 0.3333, 0.4721], ["N", 0.6667, 0.6667, 0.4721], ["N", 0.8333, 1.0, 0.4721], ["N", 0.6667, 0.1667, 0.4721], ["N", 0.8333, 0.5, 0.4721], ["N", 0.0, 0.8333, 0.4721], ["N", 1.0, 0.3333, 0.4721], ["Ga", 0.1667, 0.6667, 0.4306], ["Ga", 0.3333, 1.0, 0.4306], ["Ga", 0.1667, 0.1667, 0.4306], ["Ga", 0.3333, 0.5, 0.4306], ["Ga", 0.5, 0.8333, 0.4306], ["Ga", 0.5, 0.3333, 0.4306], ["Ga", 0.6667, 0.6667, 0.4306], ["Ga", 0.8333, 1.0, 0.4306], ["Ga", 0.6667, 0.1667, 0.4306], ["Ga", 0.8333, 0.5, 0.4306], ["Ga", 0.0, 0.8333, 0.4306], ["Ga", 1.0, 0.3333, 0.4306], ["N", 0.0, 0.5, 0.417], ["N", 0.1667, 0.8333, 0.417], ["N", 0.0, 0.0, 0.417], ["N", 0.1667, 0.3333, 0.417], ["N", 0.3333, 0.6667, 0.417], ["N", 0.3333, 0.1667, 0.417], ["N", 0.5, 0.5, 0.417], ["N", 0.6667, 0.8333, 0.417], ["N", 0.5, 0.0, 0.417], ["N", 0.6667, 0.3333, 0.417], ["N", 0.8333, 0.6667, 0.417], ["N", 0.8333, 0.1667, 0.417], ["Ga", 0.0, 0.5, 0.3754], ["Ga", 0.1667, 0.8333, 0.3754], ["Ga", 0.0, 0.0, 0.3754], ["Ga", 0.1667, 0.3333, 0.3754], ["Ga", 0.3333, 0.6667, 0.3754], ["Ga", 0.3333, 0.1667, 0.3754], ["Ga", 0.5, 0.5, 0.3754], ["Ga", 0.6667, 0.8333, 0.3754], ["Ga", 0.5, 0.0, 0.3754], ["Ga", 0.6667, 0.3333, 0.3754], ["Ga", 0.8333, 0.6667, 0.3754], ["Ga", 0.8333, 0.1667, 0.3754], ["N", 0.1667, 0.6667, 0.3618], ["N", 0.3333, 1.0, 0.3618], ["N", 0.1667, 0.1667, 0.3618], ["N", 0.3333, 0.5, 0.3618], ["N", 0.5, 0.8333, 0.3618], ["N", 0.5, 0.3333, 0.3618], ["N", 0.6667, 0.6667, 0.3618], ["N", 0.8333, 1.0, 0.3618], ["N", 0.6667, 0.1667, 0.3618], ["N", 0.8333, 0.5, 0.3618], ["N", 0.0, 0.8333, 0.3618], ["N", 1.0, 0.3333, 0.3618], ["H", 0.3333, 1.0, 0.3401], ["H", 0.1667, 0.1667, 0.3401], ["H", 0.3333, 0.5, 0.3401], ["H", 0.5, 0.8333, 0.3401], ["H", 0.6667, 0.6667, 0.3401], ["H", 0.6667, 0.1667, 0.3401], ["H", 0.8333, 0.5, 0.3401], ["H", 0.0, 0.8333, 0.3401], ["H", 1.0, 0.3333, 0.3401], ["Ga", 0.0046, 0.5044, 0.9995], ["Ga", 0.1731, 0.8368, 0.9979], ["Ga", 0.0125, 0.0039, 0.0027], ["Ga", 0.17, 0.3379, 0.999], ["Ga", 0.336, 0.6658, 0.0037], ["Ga", 0.3284, 0.1616, 0.0001], ["Ga", 0.5016, 0.503, 0.0001], ["Ga", 0.669, 0.8389, 0.9991], ["Ga", 0.4989, 0.0009, 0.0019], ["Ga", 0.6754, 0.3444, 0.0003], ["Ga", 0.8435, 0.6848, 0.9981], ["Ga", 0.8401, 0.1709, 0.9977], ["N", 0.1692, 0.6685, 0.014], ["N", 0.3341, 0.0009, 0.0148], ["N", 0.1695, 0.1742, 0.0148], ["N", 0.3361, 0.4978, 0.0148], ["N", 0.5073, 0.8377, 0.0152], ["N", 0.5013, 0.3321, 0.0127], ["N", 0.6711, 0.6735, 0.0122], ["N", 0.8398, 0.002, 0.012], ["N", 0.6721, 0.173, 0.0116], ["N", 0.8391, 0.5127, 0.0129], ["N", 0.01, 0.8397, 0.0148], ["N", 0.0021, 0.3351, 0.0131], ["Ga", 0.1662, 0.6672, 0.055], ["Ga", 0.3322, 0.9994, 0.0554], ["Ga", 0.1674, 0.1684, 0.0557], ["Ga", 0.3332, 0.4986, 0.0556], ["Ga", 0.5014, 0.8339, 0.0559], ["Ga", 0.4998, 0.3327, 0.0546], ["Ga", 0.6677, 0.668, 0.0543], ["Ga", 0.8338, 0.0001, 0.0546], ["Ga", 0.6677, 0.1678, 0.0544], ["Ga", 0.8349, 0.5027, 0.0546], ["Ga", 0.0016, 0.8336, 0.0555], ["Ga", 0.0006, 0.3335, 0.0545], ["N", 0.0, 0.5, 0.0688], ["N", 0.1667, 0.8333, 0.0688], ["N", 0.0, 0.0, 0.0688], ["N", 0.1667, 0.3333, 0.0688], ["N", 0.3333, 0.6667, 0.0688], ["N", 0.3333, 0.1667, 0.0688], ["N", 0.5, 0.5, 0.0688], ["N", 0.6667, 0.8333, 0.0688], ["N", 0.5, 0.0, 0.0688], ["N", 0.6667, 0.3333, 0.0688], ["N", 0.8333, 0.6667, 0.0688], ["N", 0.8333, 0.1667, 0.0688], ["Ga", 0.0, 0.5, 0.1104], ["Ga", 0.1667, 0.8333, 0.1104], ["Ga", 0.0, 0.0, 0.1104], ["Ga", 0.1667, 0.3333, 0.1104], ["Ga", 0.3333, 0.6667, 0.1104], ["Ga", 0.3333, 0.1667, 0.1104], ["Ga", 0.5, 0.5, 0.1104], ["Ga", 0.6667, 0.8333, 0.1104], ["Ga", 0.5, 0.0, 0.1104], ["Ga", 0.6667, 0.3333, 0.1104], ["Ga", 0.8333, 0.6667, 0.1104], ["Ga", 0.8333, 0.1667, 0.1104], ["N", 0.1667, 0.6667, 0.124], ["N", 0.3333, 1.0, 0.124], ["N", 0.1667, 0.1667, 0.124], ["N", 0.3333, 0.5, 0.124], ["N", 0.5, 0.8333, 0.124], ["N", 0.5, 0.3333, 0.124], ["N", 0.6667, 0.6667, 0.124], ["N", 0.8333, 1.0, 0.124], ["N", 0.6667, 0.1667, 0.124], ["N", 0.8333, 0.5, 0.124], ["N", 0.0, 0.8333, 0.124], ["N", 1.0, 0.3333, 0.124], ["Ga", 0.1667, 0.6667, 0.1655], ["Ga", 0.3333, 1.0, 0.1655], ["Ga", 0.1667, 0.1667, 0.1655], ["Ga", 0.3333, 0.5, 0.1655], ["Ga", 0.5, 0.8333, 0.1655], ["Ga", 0.5, 0.3333, 0.1655], ["Ga", 0.6667, 0.6667, 0.1655], ["Ga", 0.8333, 1.0, 0.1655], ["Ga", 0.6667, 0.1667, 0.1655], ["Ga", 0.8333, 0.5, 0.1655], ["Ga", 0.0, 0.8333, 0.1655], ["Ga", 1.0, 0.3333, 0.1655], ["N", 0.0, 0.5, 0.1791], ["N", 0.1667, 0.8333, 0.1791], ["N", 0.0, 0.0, 0.1791], ["N", 0.1667, 0.3333, 0.1791], ["N", 0.3333, 0.6667, 0.1791], ["N", 0.3333, 0.1667, 0.1791], ["N", 0.5, 0.5, 0.1791], ["N", 0.6667, 0.8333, 0.1791], ["N", 0.5, 0.0, 0.1791], ["N", 0.6667, 0.3333, 0.1791], ["N", 0.8333, 0.6667, 0.1791], ["N", 0.8333, 0.1667, 0.1791], ["Ga", 0.0, 0.5, 0.2207], ["Ga", 0.1667, 0.8333, 0.2207], ["Ga", 0.0, 0.0, 0.2207], ["Ga", 0.1667, 0.3333, 0.2207], ["Ga", 0.3333, 0.6667, 0.2207], ["Ga", 0.3333, 0.1667, 0.2207], ["Ga", 0.5, 0.5, 0.2207], ["Ga", 0.6667, 0.8333, 0.2207], ["Ga", 0.5, 0.0, 0.2207], ["Ga", 0.6667, 0.3333, 0.2207], ["Ga", 0.8333, 0.6667, 0.2207], ["Ga", 0.8333, 0.1667, 0.2207], ["N", 0.1667, 0.6667, 0.2343], ["N", 0.3333, 1.0, 0.2343], ["N", 0.1667, 0.1667, 0.2343], ["N", 0.3333, 0.5, 0.2343], ["N", 0.5, 0.8333, 0.2343], ["N", 0.5, 0.3333, 0.2343], ["N", 0.6667, 0.6667, 0.2343], ["N", 0.8333, 1.0, 0.2343], ["N", 0.6667, 0.1667, 0.2343], ["N", 0.8333, 0.5, 0.2343], ["N", 0.0, 0.8333, 0.2343], ["N", 1.0, 0.3333, 0.2343], ["H", 0.3333, 1.0, 0.256], ["H", 0.1667, 0.1667, 0.256], ["H", 0.3333, 0.5, 0.256], ["H", 0.5, 0.8333, 0.256], ["H", 0.6667, 0.6667, 0.256], ["H", 0.6667, 0.1667, 0.256], ["H", 0.8333, 0.5, 0.256], ["H", 0.0, 0.8333, 0.256], ["H", 1.0, 0.3333, 0.256], ["O", 0.6378, 0.3526, 0.635], ["O", 0.3287, 0.9864, 0.9184], ["O", 0.8656, 0.1266, 0.6359], ["Si", 0.4251, 0.1227, 0.7408], ["O", 0.869, 0.953, 0.8083], ["O", 0.0165, 0.5122, 0.6344], ["O", 0.3713, 0.5514, 0.7602], ["O", 0.091, 0.9806, 0.781], ["Si", 0.569, 0.3566, 0.8842], ["O", 0.9129, 0.2075, 0.7832], ["O", 0.8219, 0.3498, 0.9146], ["O", 0.981, 0.1206, 0.7314], ["Ge", 0.8619, 0.979, 0.8787], ["O", 0.312, 0.5013, 0.9176], ["Si", 0.0601, 0.7937, 0.7047], ["O", 0.3542, 0.1283, 0.7705], ["O", 0.458, 0.8727, 0.6828], ["O", 0.4378, 0.9471, 0.9656], ["O", 0.0637, 0.9334, 0.7176], ["O", 0.6195, 0.037, 0.9217], ["O", 0.2264, 0.0768, 0.8709], ["O", 0.6409, 0.8704, 0.9575], ["O", 0.3194, 0.6681, 0.6386], ["O", 0.5046, 0.4216, 0.7844], ["O", 0.7199, 0.4215, 0.9587], ["Si", 0.8401, 0.5931, 0.8219], ["O", 0.7212, 0.1071, 0.6947], ["Si", 0.8452, 0.9929, 0.6534], ["O", 0.9244, 0.6182, 0.9254], ["O", 0.8357, 0.3973, 0.7045], ["O", 0.2126, 0.0629, 0.9683], ["Ge", 0.7851, 0.0409, 0.7949], ["O", 0.8845, 0.7738, 0.9623], ["O", 0.2717, 0.2377, 0.9195], ["O", 0.5489, 0.0235, 0.633], ["O", 0.4851, 0.9634, 0.866], ["O", 0.1827, 0.3767, 0.6371], ["Si", 0.0492, 0.2988, 0.8737], ["Ge", 0.4939, 0.7202, 0.6561], ["O", 0.9613, 0.3805, 0.8673], ["Ge", 0.2975, 0.5456, 0.842], ["O", 0.1167, 0.8433, 0.6327], ["O", 0.1901, 0.377, 0.8553], ["Ge", 0.418, 0.6014, 0.7235], ["O", 0.4071, 0.6434, 0.8697], ["O", 0.9488, 0.8891, 0.8703], ["O", 0.833, 0.6562, 0.6305], ["Si", 0.8069, 0.3267, 0.8804], ["O", 0.3839, 0.5198, 0.8153], ["Ge", 0.485, 0.0303, 0.9002], ["O", 0.3585, 0.654, 0.9661], ["O", 0.5143, 0.199, 0.8943], ["Si", 0.9623, 0.7864, 0.6448], ["O", 0.1233, 0.5009, 0.6874], ["Ge", 0.3444, 0.1996, 0.8461], ["O", 0.0504, 0.4088, 0.7426], ["O", 0.2142, 0.8333, 0.6937], ["Si", 0.1024, 0.9213, 0.8817], ["Si", 0.5699, 0.4043, 0.9452], ["O", 0.4527, 0.6121, 0.6839], ["O", 0.4428, 0.3555, 0.866], ["Si", 0.3225, 0.6288, 0.899], ["O", 0.9542, 0.7573, 0.6781], ["Si", 0.6445, 0.0202, 0.8539], ["O", 0.9239, 0.9202, 0.6348], ["Si", 0.9298, 0.8723, 0.7887], ["O", 0.2025, 0.6274, 0.8319], ["Ge", 0.0128, 0.4931, 0.7153], ["O", 0.9717, 0.4594, 0.9621], ["O", 0.0682, 0.8945, 0.9164], ["Si", 0.5013, 0.2593, 0.6539], ["Ge", 0.0394, 0.2546, 0.7564], ["O", 0.5558, 0.6774, 0.6249], ["Ge", 0.6013, 0.399, 0.8115], ["O", 0.472, 0.2376, 0.9524], ["O", 0.9216, 0.7401, 0.8049], ["O", 0.6691, 0.8969, 0.6573], ["O", 0.5011, 0.2301, 0.827], ["O", 0.3689, 0.1519, 0.6352], ["Si", 0.7404, 0.0182, 0.9374], ["O", 0.6855, 0.9457, 0.7655], ["O", 0.0716, 0.2919, 0.9074], ["Si", 0.0032, 0.7718, 0.9415], ["O", 0.2403, 0.1813, 0.8173], ["Ge", 0.1514, 0.5044, 0.6511], ["O", 0.6975, 0.9128, 0.8635], ["O", 0.3672, 0.1863, 0.7177], ["O", 0.1725, 0.3252, 0.9609], ["O", 0.3427, 0.4174, 0.7166], ["O", 0.3983, 0.968, 0.7321], ["Si", 0.6795, 0.7968, 0.7589], ["Ge", 0.453, 0.8135, 0.9505], ["Si", 0.3477, 0.8406, 0.7095], ["O", 0.6725, 0.0496, 0.8201], ["O", 0.5983, 0.2193, 0.7391], ["O", 0.413, 0.7817, 0.9144], ["O", 0.6827, 0.5573, 0.8326], ["Ge", 0.1106, 0.6536, 0.8594], ["O", 0.7184, 0.398, 0.8694], ["Ge", 0.5948, 0.0258, 0.6674], ["O", 0.7285, 0.1641, 0.872], ["Si", 0.4639, 0.5463, 0.7856], ["O", 0.4486, 0.344, 0.6736], ["O", 0.5996, 0.7269, 0.7296], ["Si", 0.2078, 0.3402, 0.9279], ["Si", 0.0364, 0.0594, 0.7066], ["O", 0.8396, 0.8252, 0.7592], ["O", 0.9436, 0.5954, 0.8463], ["O", 0.124, 0.7769, 0.9615], ["O", 0.9642, 0.1403, 0.8623], ["Si", 0.3339, 0.2899, 0.6993], ["O", 0.5974, 0.4502, 0.9124], ["O", 0.7766, 0.4495, 0.8016], ["Si", 0.2214, 0.1382, 0.7839], ["O", 0.0168, 0.6522, 0.7237], ["O", 0.1679, 0.6054, 0.8907], ["Ge", 0.6873, 0.2376, 0.7075], ["O", 0.1562, 0.824, 0.8678], ["O", 0.3244, 0.6976, 0.723], ["Ge", 0.3073, 0.1165, 0.9365], ["O", 0.1886, 0.2524, 0.7688], ["O", 0.8354, 0.9885, 0.9154], ["O", 0.1715, 0.1823, 0.6902], ["O", 0.8297, 0.139, 0.9596], ["O", 0.5252, 0.4996, 0.962], ["O", 0.607, 0.6962, 0.7861], ["O", 0.5565, 0.1795, 0.6778], ["Si", 0.8692, 0.4653, 0.9394], ["O", 0.909, 0.0005, 0.6839]]}, "definitions": "The barrier for holes is the channel's valence edge less the insulator's, and that for electrons is the insulator's conduction edge less the channel's. By our own rule, the glass's valence edge passes over one filled level for every 20 anions, which in oxides usually puts it 0.2 to 0.7 eV under the highest, and with nitrogen can put it further. Its conduction edge passes over up to as many empty levels that are spread over fewer than ten atoms.", "run_times": ["r²SCAN and HSE06 on the channel's crystal (4 atoms): 11 s on 16 vCPUs (Intel Xeon).", "melt, quench and vibrations of the glass with PET-MAD, 6 runs (114 atoms): 1,279 to 2,424 s each on 4 vCPUs (AMD EPYC, Intel Xeon).", "r²SCAN relaxation of the glass in the DFT code, 6 runs (114 atoms): 92 to 279 s each on 16 vCPUs (AMD EPYC, Intel Xeon).", "levels of the glass in the DFT code, once with HSE06 and twice with dielectric-dependent PBE0, 6 runs (114 atoms): 265 to 495 s each on 16 vCPUs (AMD EPYC, Intel Xeon).", "melt and quench of the insulator on the channel with PET-MAD, 10 runs (297 atoms): 797 to 2,267 s each on 16 vCPUs (AMD EPYC, Intel Xeon).", "r²SCAN relaxation of the stack in the DFT code, 10 runs (387 atoms): 276 to 1,215 s each on 16 vCPUs (AMD EPYC, Intel Xeon)."]}